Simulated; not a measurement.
{"formula": "HoSI", "space_group": "Pmmn", "property": "band gap", "method": {"name": "HSE06, without phonons or spin–orbit coupling, but for the values that name the coupling", "program": "our DFT code", "known_error": "In our tests on six semiconductors with 4f electrons in the core, HSE06's gap was narrower than the measured one, mostly an edge of absorption, by 0.35 eV on average and by up to 0.6."}, "notes": ["Real 4f levels can lie within the gap, and absorb light below it.", "The remaining notes are on the crystal's structure and ground state.", "Ho is calculated as trivalent, with its 4f electrons held in the core, so their moment and levels are left out. Its PAW file is pslibrary's, regenerated with an added f projector that was set by agreement with VASP.", "The ground state's values with spin–orbit coupling are our DFT code's without it, plus the changes that VASP finds in r²SCAN, since our DFT code can't add it with our PAW files that hold 4f electrons in the core."], "caution": "The crystal's structure or ground state is in some doubt; see the notes after the results.", "values": {"band_gap_eV": 3.47, "gap_type": "direct", "valence_top_at": "Γ", "conduction_bottom_at": "Γ", "least_direct_gap_eV": 3.47, "band_gap_with_spin_orbit_eV": 3.28, "least_direct_gap_with_spin_orbit_eV": 3.28}, "structure": {"origin_choice": 2, "cell": {"a": 4.133, "b": 5.307, "c": 9.135}, "sites": [["Ho", "2a", 0.25, 0.25, 0.1209], ["S", "2b", 0.25, 0.75, 0.0724], ["I", "2b", 0.25, 0.75, 0.6393]], "relaxed_in": "r²SCAN+rVV10", "starting_structure": "a calculated one from the Materials Project"}, "ground_state": {"method": "r²SCAN+rVV10", "program": "our DFT code", "energy_above_hull_meV_per_atom": 0, "band_gap_eV": 2.93, "band_gap_with_spin_orbit_eV": 2.74, "magnetic_order_without_4f_moments": "none"}, "notes_on_the_results": {"notes": ["The gap with spin–orbit coupling is HSE06's, less the 0.19 eV that the coupling takes from the gap in VASP's r²SCAN on this structure. That is only an estimate, and may be too wide, since VASP's band edges weren't searched for. The least direct gap with it is estimated in the same way. The coupling can't be added in our DFT code, since our PAW files with 4f electrons in the core are only scalar-relativistic.", "The remaining notes are on the crystal's structure and ground state.", "The ground state's band edges weren't searched for again with spin–orbit coupling, so its gap with that may be too wide."]}, "run_times": {"this_property": ["Our DFT code, HSE06 single point with band energies (6 atoms, 64 k-points, bands at 4 k-points): 70 s on 16 vCPUs (AMD EPYC)."]}}